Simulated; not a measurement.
{"formula": "Li6O(PO4)Br", "space_group": "F-43m", "property": "surface energy and band edges", "of": {"face": "(3 3 1)", "terminations": ["2 Li, with O at 0.37 Å, LiBr (out of LiOBr) at 0.87 Å and O at 1.33 Å beneath it as cut", "O (out of LiOBr), with 2 Li at 0.17 Å, 2 O at 0.82 Å and LiP at 1.04 Å beneath it as cut"]}, "method": {"name": "r²SCAN on a slab", "program": "dft"}, "notes": ["The cut isn't flat, but goes round some atoms.", "The cut breaks 12.1 Li–Br (2.93 Å) and 12.1 Li–O (1.96 Å) bonds per nm², for the two new faces together.", "The slab's two sides differ, so its energy and stress are their means, and any pair of numbers is in the order of the terminations.", "The slab is bare and stoichiometric. A learned potential (PET-OMat) chose its cut.", "The remaining notes are on the crystal's structure and ground state.", "The gap in r²SCAN is typically 20 to 30% too narrow, by our tests."], "caution": "Some of these results are doubtful; see the notes after them.", "values": {"mean_surface_energy_J_per_m2": null, "ionisation_energy_eV": null, "electron_affinity_eV": null}, "structure": {"cell": {"a": 8.271}, "sites": [["Li", "24f", 0.2329, 0, 0], ["P", "4c", 0.25, 0.25, 0.25], ["O", "4a", 0, 0, 0], ["O", "16e", 0.3579, 0.3579, 0.3579], ["Br", "4d", 0.75, 0.75, 0.75]], "relaxed_in": "r²SCAN", "starting_structure": "a calculated one from the Materials Project", "slab": {"atoms": 117, "thickness_A": 17.1, "surface_cell": {"a": 5.85, "b": 13.08, "gamma": 77.1}}}, "ground_state": {"method": "r²SCAN", "program": "dft", "energy_above_hull_meV_per_atom": 0, "magnetic_order": "none"}, "notes_on_the_results": {"notes": ["As cut, the slab has an electric field inside, from a polar cut or from charge that passes between its sides, and it wasn't relaxed. Another termination of this face needn't have one. Such a field tilts a slab's levels, and makes its energy depend on its thickness. So its figures are unreliable, and none is given as a value."], "on_the_method": {"known_error": "None applies, since it gives no value."}}, "run_times": {"this_property": ["The learned potential PET-OMat, first guess at the structure, which DFT may not use (13 atoms): 11 s on 4 vCPUs (AMD EPYC).", "The learned potential PET-OMat, screening and relaxations of candidate slabs, 5 runs (at most 128 atoms): from 2.8 min (1 face) to 6.0 min (8 faces) on 16 vCPUs (AMD EPYC), summing to 20 min.", "r²SCAN relaxation in a fixed cell, 4 runs (6 k-points, cell with vacuum): from 19 s (78 atoms, 4 steps) to 80 s (130 atoms, 6 steps) on 16 vCPUs (AMD EPYC), summing to 2.8 min.", "r²SCAN single point, 13 runs: from 13 s (65 atoms, 16 k-points, cell with vacuum) to 5.8 min (182 atoms, 30 k-points, cell with vacuum) on 16 vCPUs (AMD EPYC), summing to 15 min.", "r²SCAN single point, 8 runs: from 9 s (13 atoms, 108 k-points) to 2.6 min (13 atoms, 1,750 k-points) on 4 vCPUs (AMD EPYC), summing to 5.2 min.", "r²SCAN single point with band energies, 2 runs (cell with vacuum): 46 s (78 atoms, 12 k-points, bands at 22 k-points) and 1.9 min (130 atoms, 8 k-points, bands at 18 k-points) on 16 vCPUs (AMD EPYC).", "r²SCAN single point with band energies (13 atoms, 4×4×4 k-mesh, bands at 1 k-point): 6 s on 4 vCPUs (AMD EPYC).", "HSE06 single point with band energies (13 atoms, 4×4×4 k-mesh, bands at 1 k-point): 13 s on 16 vCPUs (AMD EPYC).", "HSE06 single point, 2 runs (cell with vacuum): 39 s (52 atoms, 6 k-points) and 74 s (91 atoms, 3 k-points) on 16 vCPUs (AMD EPYC).", "Together these used 12 vCPU-hours.", "These runs were for 5 cuts of its faces together."]}}